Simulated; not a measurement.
{"molecule": "Hf(OMe)4", "what": "The cross section and rate for the ionisation of tetramethoxohafnium by electrons, with its polarisability, in the gas", "formula": "C4H12HfO4", "ligands": {"OMe": "methoxo"}, "about": "Each species is calculated as one molecule in vacuum, in its lowest form found. Molecules are chosen to fill series, and some have never been made.", "series": ["The ions of M(OMe)4, in the gas", "The ions of Hf(OMe)3X, in the gas", "The ions of HfX4, in the gas", "The ions of HfCp₄₋ₙ(OMe)ₙ, in the gas", "The ions of Hf(CF3)₄₋ₙ(OMe)ₙ, in the gas", "The ions of Hf(vinyl)₄₋ₙ(OMe)ₙ, in the gas", "The ions of Hf(SiH3)₄₋ₙ(OMe)ₙ, in the gas", "The ions of HfCl₄₋ₙ(OMe)ₙ, in the gas", "The ions of Hf(NHMe)₄₋ₙ(OMe)ₙ, in the gas", "The ions of Hf(NMe2)₄₋ₙ(OMe)ₙ, in the gas", "The ions of Hf(OMe)ₙ, in the gas", "The ions of Hf(OMe)₄₋ₙ(SMe)ₙ, in the gas"], "method": {"structure": "The lowest form found of the neutral, a singlet, from starts that the learned potential OrbMol-v2 proposed. It was relaxed in ωB97X-D3(BJ), in PySCF.", "cross_section": "The binary-encounter-Bethe (BEB) model of Kim and Rudd (Phys. Rev. A 50, 3954), a formula with no fitted constant, on the binding and kinetic energies of Hartree–Fock orbitals from PySCF 2.15.1. Those are in def2-TZVP. The level with the largest share (98%) of the orbital that ωB97X-D3(BJ)'s ion lacks is moved to ωB97M-V's vertical ionisation energy, as is any that lies above that, and the others keep Hartree–Fock's energies, which are often too deep. The rates depend strongly on those levels, so they're rougher than the peak. It's the total over all the ions that a collision gives, but leaves out excitation followed by autoionisation. Orbitals of like energies are listed together. Atoms beyond Ne have that basis uncontracted, and SBKJC core potentials, after Huo and Kim (Chem. Phys. Lett. 319, 576). Ionisation from those cores is left out.", "on_G₀W₀'s_levels": "The same sum, on ωB97X-D3(BJ)'s orbitals in that basis, with their binding energies from PySCF's G₀W₀ (density-fitted, by analytic continuation), and with no level moved. Each estimates a band of the photoelectron spectrum, without spin–orbit coupling, though beyond about 20 eV a real band often breaks up into satellites. Levels that DFT puts deeper than 40 eV only keep DFT's energies, and are marked so. A level's make-up is Löwdin's, in the free atoms' orbitals.", "dipole_and_polarisability": "ωB97M-V without its VV10 term, in PySCF, with all electrons in x2c-TZVPPall and diffuse functions. The polarisability is the electronic part alone, from the dipole in small static fields."}, "checks_against_measurements": ["On 1 measured peak cross section of a transition metal's compound, BEB on Hartree–Fock's levels is off by 0.30 Å² (2.0%), but that is too few to judge. BEB on G₀W₀'s levels is off by 9.7%.", "The rates, and the cross sections away from the peak, aren't checked.", "On 23 measured first photoelectron bands of transition metals' compounds (mostly closed shells), G₀W₀ is off by a mean of 0.25 eV (2.6%) and at most 0.7 eV, which passes the limit of 5% that was set beforehand. Their deeper levels aren't checked.", "On 16 measured polarisabilities (of hydrides, halides, three metallocenes and OsO4), ωB97M-V is off by a mean of 0.31 Å³ (3.6%), which passes the limit of 6% that was set beforehand, as do its trends. It had no case like this one, so this counts as unchecked."], "vertical_ionisation_energy_eV": {"ωB97M-V": 9.69, "PBE0-D3(BJ)": 9.04, "r²SCAN-D4": 8.54, "B2GP-PLYP-D3(BJ)": 9.45}, "Hartree–Fock_orbitals_[binding_eV,kinetic_eV,electrons]": [[11.4, 54.2, 6, "moved to the ionisation energy"], [12.0, 48.9, 6], [12.4, 45.1, 4], [16.4, 42.5, 6], [16.5, 34.4, 10], [16.8, 44.9, 6], [17.0, 49.8, 2], [24.4, 43.7, 8], [35.2, 70.9, 8], [45.1, 43.4, 6], [81.3, 33.1, 2], [306.6, 436.1, 8], [558.5, 794.4, 8]], "BEB_cross_section_Å²": {"10 eV": 0.0912, "12 eV": 0.723, "15 eV": 2.54, "20 eV": 6.54, "30 eV": 13.3, "50 eV": 19.4, "70 eV": 21.3, "100 eV": 21.3, "200 eV": 17.7, "500 eV": 10.7, "1000 eV": 6.59}, "its_peak": {"eV": 84, "Å²": 21.5}, "BEB_rate_coefficient_for_Maxwellian_electrons_m³_per_s": {"kT = 2 eV": {"value": 4.4e-16, "with_the_methods'_highest_and_lowest_ionisation_energies": [4.4e-16, 7.8e-16]}, "kT = 3 eV": {"value": 3.6e-15, "with_the_methods'_highest_and_lowest_ionisation_energies": [3.6e-15, 5.1e-15]}, "kT = 5 eV": {"value": 2.4e-14, "with_the_methods'_highest_and_lowest_ionisation_energies": [2.4e-14, 3e-14]}, "kT = 10 eV": {"value": 1.3e-13, "with_the_methods'_highest_and_lowest_ionisation_energies": [1.3e-13, 1.5e-13]}}, "on_G₀W₀'s_levels": {"G₀W₀_levels_[binding_eV,kinetic_eV,electrons,make-up]": [[10.0, 58.1, 6, "77% O 2p"], [10.6, 51.4, 6, "66% O 2p"], [11.2, 47.0, 4, "52% O 2p"], [15.1, 39.0, 4, "43% C 2p, 32% O 2p"], [15.2, 34.3, 12, "46% C 2p, 25% O 2p"], [15.4, 48.3, 8, "48% O 2p, 27% C 2p"], [21.7, 45.7, 8, "35% C 2s, 31% H 1s"], [29.9, 71.1, 8, "63% O 2s"], [40.8, 43.0, 6, "94% Hf 5p", "DFT's"], [72.8, 33.5, 2, "97% Hf 5s", "DFT's"], [280.6, 435.6, 8, "99% C 1s", "DFT's"], [522.2, 793.8, 8, "100% O 1s", "DFT's"]], "BEB_cross_section_Å²": {"10 eV": 0.0026, "12 eV": 1.03, "15 eV": 3.08, "20 eV": 8.24, "30 eV": 15.7, "50 eV": 22.3, "70 eV": 24.1, "100 eV": 24.0, "200 eV": 19.6, "500 eV": 11.8, "1000 eV": 7.24}, "its_peak": {"eV": 81, "Å²": 24.3}, "BEB_rate_coefficient_for_Maxwellian_electrons_m³_per_s": {"kT = 2 eV": 5.4e-16, "kT = 3 eV": 4.5e-15, "kT = 5 eV": 3e-14, "kT = 10 eV": 1.6e-13}, "agreement": "Its first level, at 9.99 eV, is 3% above ωB97M-V's vertical ionisation energy. Its peak is 13% above that on Hartree–Fock's levels, and its rate at kT = 3 eV is 25% above theirs."}, "in_ωB97M-V": {"dipole_moment_D": 0.03, "mean_polarisability_Å³": 16.7}, "atoms_in_ωB97X-D3(BJ)_Å": "Hf 0.000 0.000 0.000; C -1.743 -0.377 2.807; O -1.013 -0.224 1.631; H -2.666 -0.957 2.624; H -1.149 -0.909 3.572; H -2.033 0.606 3.220; C -1.553 -1.542 -2.503; O -0.908 -0.903 -1.447; H -1.809 -0.822 -3.302; H -0.910 -2.327 -2.941; H -2.490 -2.020 -2.160; C 3.038 -1.295 0.390; O 1.765 -0.754 0.226; H 3.220 -2.102 -0.342; H 3.157 -1.718 1.404; H 3.815 -0.522 0.248; C 0.272 3.237 -0.707; O 0.154 1.882 -0.410; H 1.335 3.538 -0.756; H -0.195 3.469 -1.682; H -0.223 3.854 0.065", "run_times": ["ωB97X-D3(BJ) relaxations of a neutral species, with its vibrations, and its single points in four functionals and with spin–orbit coupling, and its ions at that structure, its Hartree–Fock orbitals and its dipole in small fields, in PySCF (21 atoms): 1,127 s on 16 vCPUs (AMD EPYC).", "ωB97X-D3(BJ) single points of a neutral and its cation, with the neutral's Hartree–Fock orbitals and G0W0 levels, in PySCF (21 atoms): 242 s on 16 vCPUs (AMD EPYC)."]}